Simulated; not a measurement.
{"formula": "Pb2V2O5(SeO3)2", "space_group": "P-1", "property": "the band gap in LAK, TASK, mTASK or HLE17, semilocal stand-ins for a hybrid", "method": {"name": "a meta-GGA made for gaps, starting from the crystal as relaxed in r²SCAN", "program": "VASP 6.6.1", "settings": {"functional": "HLE17"}, "run_in": "HLE17", "in_general": "Each meta-GGA is self-consistent on the ground state's structure and magnetic order, without spin–orbit coupling. Against measured gaps, our mean signed errors for s–p semiconductors and for insulators over 4.5 eV were: TASK +0.1 and −0.5 eV, mTASK +0.4 and +0.5, LAK −0.2 and −2.4, HLE17 −0.3 and −1.7, and r²SCAN −0.6 and −2.5. All were low for oxides with empty d shells, and TASK averaged −0.7 in oxides and fluorides. VASP gives the levels, and our own scripts find the band edges. Any check in GPAW calls Libxc through a wrapper of our own for LAK and HLE17, and makes some of its PAW files afresh.", "caveats": ["HLE17's authors scaled its exchange and correlation empirically, partly to match semiconductors' measured band gaps, and this crystal may have been among those used."]}, "structure": {"cell": {"a": 6.864, "b": 7.191, "c": 9.865, "alpha": 96.62, "beta": 93.55, "gamma": 95.54}, "sites": [["Pb", "2i", 0.1308, 0.4494, 0.2516], ["Pb", "2i", 0.1761, 0.1435, 0.8937], ["V", "2i", 0.333, 0.9433, 0.2474], ["V", "2i", 0.3403, 0.8387, 0.5507], ["Se", "2i", 0.3347, 0.661, 0.9525], ["Se", "2i", 0.3407, 0.4032, 0.5993], ["O", "2i", 0.119, 0.75, 0.9224], ["O", "2i", 0.1204, 0.7327, 0.532], ["O", "2i", 0.1345, 0.7827, 0.2253], ["O", "2i", 0.23, 0.3945, 0.7458], ["O", "2i", 0.2575, 0.1216, 0.1764], ["O", "2i", 0.2659, 0.471, 0.0364], ["O", "2i", 0.3328, 0.0226, 0.4328], ["O", "2i", 0.3666, 0.9745, 0.7078], ["O", "2i", 0.4472, 0.7008, 0.3709], ["O", "2i", 0.4512, 0.819, 0.0893], ["O", "2i", 0.4609, 0.6306, 0.6261]], "relaxed_in": "r²SCAN", "starting_structure": "a measured one from the Crystallography Open Database"}, "values": {"band_gap_in_HLE17_in_eV": 2.44, "excess_of_the_least_direct_gap_over_the_band_gap_in_HLE17_in_eV": 0.05}, "notes_on_the_results": {"notes": ["Band gap in HLE17, by VASP, on the structure that r²SCAN gave: 2.44 eV, indirect, from a point near k = (0.29, 0.09, −0.48) to a point near k = (−0.46, 0.39, 0.41). The least direct gap is 2.49 eV, at a point near k = (0.27, 0.11, −0.44). Here k is in the reciprocal axes of the conventional cell.", "Band gap in r²SCAN itself, by our DFT code in the ground state: 2.65 eV, indirect, from a point near k = (0.34, 0.11, −0.43) to a point near k = (−0.44, 0.37, 0.36)."]}, "run_times": {"this_calculation": ["VASP, HLE17 ground state and band-edge search (34 atoms, 24 k-points): 76 min on 16 vCPUs (AMD EPYC)."]}}